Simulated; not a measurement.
{"material": "amorphous Zr₅₅Ta₃₁Nb₇Ti₇ oxide", "family": "optical oxide films and glasses", "design": {"base": "Zr", "second": "Ti", "second_percent": 7, "third": "Nb", "third_percent": 7, "fourth": "Ta", "fourth_percent": 31}, "nominal_atomic_percent": {"Nb": 2.19, "O": 68.65, "Ta": 9.72, "Ti": 2.19, "Zr": 17.24}, "method": "One cell of this glass, which learned potentials quenched from the melt and DFT then relaxed. One cell's values scatter about the glass's. Springs kept the hot anions from pairing. So fast a quench leaves more disorder than a real glass has, and the composition may really crystallise or unmix. VASP then calculated the cells in r²SCAN+rVV10 at one k-point, without spin. A learned potential proposes how the ions follow a strain or a field, and directions in which it slides are pinned. That can leave one cell's modulus a fifth too high. The moduli are Voigt's averages, an upper bound. Neighbours are counted within 1.32 times the cation's usual distance to its three nearest anions, and their means are over the cations. The mean bond length averages each kind of bond's median. The formation energy is from the elements' crystals and molecules, with no correction. The electrons' responses are plain r²SCAN's. The spectrum is of independent electrons on a finer mesh, with the empty bands raised by HSE06's shift. Tauc's line is fitted where α is 30,000 to 200,000 per cm, and no gap is given where it ends well below the cells' lowest transitions. The index is at 633 nm, from ε∞ in a finite field, with that spectrum's dispersion.", "check_against_measurements": {"summary": "Against measurements on dense films and bulk glasses of oxides and oxynitrides, this method's mean error, and its root-mean-square error in a change, were: density 1% low and 5% (45 cases); Young's modulus 18% low and 21% (29 cases); index 1% high and 3% (34 cases); dielectric constant κ 3% low and 37% (76 cases); Tauc gap 13% low and 23% (31 cases, and 1 with no value). Over amorphous materials of all sorts, they were 1% high and 2% for 50 bond lengths, and 1% high and 13% for 53 coordination numbers. No formation energy or thermal conductivity was compared.", "properties": {"density": {"bar": "met", "least_change_taken_as_resolved": "12%"}, "Young's modulus": {"bar": "missed, with an error in a change of 21% (23% among films), against a bar of 11% and 64% for predicting no change", "least_change_taken_as_resolved": "26%"}, "refractive index": {"bar": "missed, with an error in a change of 4.1% among films, against a bar of 3.5% and 19% for predicting no change", "least_change_taken_as_resolved": "7%"}, "dielectric constant κ": {"bar": "missed, with an error in a change of 37% (45% among films), against a bar of 15% and 90% for predicting no change", "least_change_taken_as_resolved": "57%"}, "Tauc gap": {"bar": "missed, with an error in a change of 23%, against a bar of 9% and 39% for predicting no change", "least_change_taken_as_resolved": "26%"}, "mean bond length": {"bar": "missed, with an error in a change of 2.7% among films, against a bar of 2% and 22% for predicting no change", "least_change_taken_as_resolved": "4%"}, "mean coordination number": {"bar": "missed, with an error in a change of 13% (15% among films), against a bar of 10% and 69% for predicting no change", "least_change_taken_as_resolved": "17%"}}}, "known_limit": "In the comparison with measurements, five of nine films with much La or Zr had a calculated κ of 1.6 to 1.8 times the measured one, though two of LaLuO₃ had a third too little. So a rise in κ that comes from adding either may not be real.", "atoms_in_the_cell": {"Nb": 2, "O": 68, "Ta": 10, "Ti": 2, "Zr": 17}, "density_g_per_cm3": 6.009, "youngs_modulus_gpa": 110.44, "mean_coordination": 6.032, "mean_bond_length_angstrom": 2.056, "formation_energy_ev_per_atom": -3.356, "static_dielectric_constant": 20.995, "refractive_index": 2.153, "tauc_gap_ev": 4.454, "bulk_modulus_gpa": 83.769, "shear_modulus_gpa": 43.131, "electronic_dielectric_constant": 4.454, "hse06_gap_between_levels_at_gamma_ev": 4.558, "failures": [], "structure_from_the_learned_potential": {"cubic_cell_side_angstrom": 10.986, "positions_angstrom": {"Nb": [[5.888, 0.631, 4.068], [6.265, 7.242, 3.324]], "O": [[0.502, 9.758, 3.078], [10.29, 6.985, 3.166], [10.591, 4.842, 8.547], [10.68, 2.476, 10.422], [9.024, 4.9, 0.151], [0.707, 8.221, 10.348], [6.153, 2.278, 4.802], [5.393, 0.768, 10.373], [2.676, 8.608, 4.464], [10.283, 10.273, 7.078], [3.881, 0.953, 3.987], [6.009, 7.417, 5.238], [1.791, 5.914, 4.124], [2.063, 2.947, 9.668], [5.314, 5.398, 3.948], [1.684, 9.189, 8.069], [2.96, 5.179, 9.043], [7.461, 3.176, 2.01], [9.725, 7.283, 0.701], [10.4, 7.885, 8.099], [0.393, 10.692, 0.112], [3.452, 9.776, 2.014], [0.444, 8.104, 5.538], [0.79, 5.437, 10.89], [10.35, 1.283, 4.92], [9.269, 9.551, 9.856], [10.822, 4.494, 5.494], [1.776, 6.277, 6.813], [4.514, 3.343, 10.286], [0.761, 0.936, 8.471], [5.995, 5.709, 10.363], [1.666, 0.062, 5.595], [2.863, 0.182, 10.104], [4.237, 1.668, 8.036], [3.545, 6.056, 0.407], [5.861, 10.3, 5.307], [7.931, 4.349, 8.097], [2.264, 3.282, 1.206], [7.732, 0.37, 3.444], [6.115, 10.091, 8.554], [2.011, 1.041, 2.154], [6.942, 8.877, 2.889], [7.893, 0.991, 0.636], [5.047, 4.708, 7.775], [6.134, 7.453, 8.355], [10.15, 4.306, 2.241], [9.011, 6.523, 6.044], [1.737, 3.372, 7.234], [6.857, 4.79, 5.77], [4.842, 7.386, 2.217], [6.756, 9.182, 0.187], [1.616, 3.217, 4.203], [8.644, 3.583, 4.535], [7.905, 8.884, 7.197], [3.664, 4.475, 5.577], [4.182, 7.156, 6.898], [5.72, 0.442, 2.043], [4.929, 3.093, 2.327], [8.406, 6.769, 9.482], [1.563, 7.774, 1.864], [10.153, 2.486, 7.216], [4.005, 8.331, 10.066], [9.207, 9.332, 4.818], [3.977, 9.777, 7.302], [7.36, 3.15, 10.446], [10.073, 1.71, 2.353], [7.645, 5.955, 2.741], [9.169, 9.873, 1.81]], "Ta": [[5.147, 5.594, 5.978], [1.742, 4.739, 5.827], [2.428, 4.678, 10.868], [7.301, 10.38, 1.485], [0.289, 3.108, 8.618], [9.519, 8.28, 6.389], [7.593, 4.968, 9.802], [4.394, 0.043, 8.947], [1.041, 7.531, 3.774], [0.273, 0.758, 6.585]], "Ti": [[3.886, 3.427, 8.618], [9.352, 5.953, 1.939]], "Zr": [[9.117, 2.775, 0.858], [1.579, 1.338, 0.11], [10.453, 6.644, 9.758], [2.472, 10.477, 3.553], [4.545, 6.569, 9.252], [5.719, 8.865, 6.849], [2.392, 8.299, 6.577], [5.934, 2.234, 0.629], [8.892, 4.555, 6.355], [3.437, 8.115, 0.983], [7.552, 8.739, 9.347], [3.078, 2.599, 2.966], [6.699, 3.906, 3.701], [0.144, 9.845, 9.092], [9.668, 10.804, 3.612], [10.887, 8.953, 1.118], [10.523, 3.109, 3.845]]}}, "structure_relaxed_by_dft": {"cubic_cell_side_angstrom": 10.933, "positions_angstrom": {"Nb": [[5.869, 0.698, 4.089], [6.013, 7.22, 3.183]], "O": [[0.462, 9.732, 3.052], [10.184, 6.919, 3.218], [10.501, 4.874, 8.484], [10.639, 2.511, 10.394], [8.907, 4.822, 0.211], [0.999, 8.25, 10.393], [6.111, 2.359, 4.805], [5.234, 0.637, 10.42], [2.689, 8.554, 4.408], [10.274, 10.246, 7.132], [3.86, 0.945, 3.997], [5.828, 7.416, 5.136], [1.774, 5.834, 4.061], [2.07, 2.929, 9.669], [5.196, 5.392, 3.862], [1.813, 9.249, 8.022], [3.006, 5.096, 8.947], [7.426, 3.122, 1.997], [9.794, 7.156, 0.713], [10.549, 7.871, 8.054], [0.279, 10.74, 0.171], [3.319, 9.77, 1.917], [0.482, 8.121, 5.506], [0.834, 5.375, 10.76], [10.268, 1.284, 4.946], [9.464, 9.166, 9.992], [10.765, 4.468, 5.497], [1.812, 6.261, 6.733], [4.497, 3.291, 10.249], [0.789, 0.976, 8.463], [5.948, 5.663, 10.265], [1.653, 0.039, 5.569], [2.702, 0.01, 10.156], [4.092, 1.494, 8.14], [3.509, 6.232, 0.183], [5.966, 10.334, 5.344], [7.851, 4.262, 8.035], [2.336, 3.363, 1.26], [7.681, 0.427, 3.414], [6.103, 9.989, 8.58], [1.995, 1.116, 2.195], [6.755, 8.883, 2.911], [7.828, 0.93, 0.612], [5.025, 4.621, 7.674], [6.205, 7.385, 8.299], [10.113, 4.278, 2.238], [9.001, 6.536, 6.081], [1.755, 3.346, 7.226], [6.835, 4.893, 5.682], [4.622, 7.454, 2.067], [6.767, 9.051, 0.176], [1.576, 3.158, 4.252], [8.593, 3.601, 4.512], [7.967, 8.902, 7.251], [3.647, 4.375, 5.475], [4.181, 7.097, 6.938], [5.643, 0.442, 2.064], [4.943, 3.081, 2.336], [8.44, 6.663, 9.415], [1.486, 7.728, 1.876], [10.102, 2.491, 7.234], [4.038, 8.519, 9.799], [9.156, 9.325, 4.843], [4.052, 9.711, 7.154], [7.312, 3.068, 10.361], [10.035, 1.676, 2.355], [7.491, 5.971, 2.636], [9.037, 9.756, 1.856]], "Ta": [[5.094, 5.564, 5.924], [1.744, 4.693, 5.784], [2.503, 4.675, 10.789], [7.186, 10.289, 1.497], [0.298, 3.147, 8.61], [9.571, 8.28, 6.375], [7.548, 4.9, 9.746], [4.306, 10.707, 9.012], [1.015, 7.46, 3.731], [0.293, 0.789, 6.585]], "Ti": [[3.88, 3.286, 8.551], [9.264, 5.895, 1.947]], "Zr": [[9.052, 2.718, 0.847], [1.556, 1.353, 0.175], [10.484, 6.674, 9.694], [2.433, 10.437, 3.537], [4.531, 6.573, 9.128], [5.808, 8.837, 6.782], [2.442, 8.29, 6.506], [5.885, 2.179, 0.617], [8.845, 4.559, 6.344], [3.174, 8.25, 0.718], [7.609, 8.623, 9.318], [3.096, 2.648, 3.026], [6.659, 3.95, 3.632], [0.314, 9.837, 9.102], [9.598, 10.784, 3.595], [10.756, 8.951, 1.097], [10.458, 3.096, 3.842]]}}, "run_times": ["melt and quench on the learned potential PET-MAD-S 1.6, 6 runs (99 to 102 atoms): 3,774 to 10,628 s each on 4 vCPUs (AMD EPYC, Intel Xeon).", "r²SCAN+rVV10 relaxation in VASP, 6 runs (99 to 102 atoms): 328 to 1,064 s each on 16 vCPUs (AMD EPYC, Intel Xeon).", "r²SCAN response to a field in VASP, 4 runs (99 to 102 atoms): 1,152 to 1,745 s each on 16 vCPUs (AMD EPYC, Intel Xeon).", "r²SCAN response to a field in VASP (again, by damped steps, as the Born charges had missed their sum rule) (99 atoms): 4,601 s on 16 vCPUs (AMD EPYC).", "r²SCAN+rVV10 force constants in VASP, 4 runs (99 to 102 atoms): 563 to 818 s each on 16 vCPUs (AMD EPYC, Intel Xeon).", "r²SCAN+rVV10 elastic constants in VASP, 6 runs (99 to 102 atoms): 848 to 1,385 s each on 16 vCPUs (AMD EPYC, Intel Xeon).", "HSE06 levels in VASP, 4 runs (99 to 102 atoms): 171 to 322 s each on 16 vCPUs (Intel Xeon).", "r²SCAN optical spectrum in VASP, 4 runs (99 to 102 atoms): 732 to 1,123 s each on 16 vCPUs (AMD EPYC, Intel Xeon)."]}